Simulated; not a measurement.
{"formula": "Ag2GeTe2Se", "space_group": "Cmc2_1", "property": "piezoelectric response", "method": {"name": "r²SCAN+rVV10, from the Berry phases and stresses of strained cells, the Born charges and the vibrations at Γ, at 0 K, with the response to a field in r²SCAN", "program": "dft", "known_error": "In our tests of r²SCAN on three crystals like wurtzite, d₃₃ was 2 to 20% from the measured one, and a soft crystal's coefficients, or those whose electrons' and atoms' parts largely cancel, can be much further off."}, "notes": ["The coefficients are the independent ones of one domain, in Voigt's notation, with x along a and y in the plane of a and b. e is for a held strain, and d for a free crystal. Both change sign in the inverted crystal.", "The values leave out spin–orbit coupling.", "The remaining notes are on the crystal's structure and ground state.", "r²SCAN+rVV10 puts Cu's and Ag's filled d levels too high, so such a compound's gap is typically 0.6 to 1.1 eV too narrow, and can close."], "caution": "Some of these results are doubtful; see the notes after them.", "structure": {"cell": {"a": 13.163, "b": 7.478, "c": 7.023}, "sites": [["Ag", "8b", 0.1513, 0.165, 0], ["Ge", "4a", 0, 0.3503, 0.4902], ["Te", "8b", 0.1616, 0.1884, 0.3897], ["Se", "4a", 0, 0.3504, 0.851]], "relaxed_in": "r²SCAN+rVV10", "starting_structure": "a calculated one from the Alexandria database"}, "values": {"largest_longitudinal_e_C_per_m2": 0.26, "largest_longitudinal_d_pC_per_N": 3.9, "largest_shear_d_pC_per_N": 8.6, "size_of_hydrostatic_d_pC_per_N": 3.2, "largest_longitudinal_g_mV_m_per_N": 23.8, "largest_thickness_coupling_k2_percent": 0.6, "largest_shear_thickness_coupling_k2_percent": 0.3, "largest_clamped_film_e31f_C_per_m2": 0.12, "largest_harvesting_figure_GPa": 0.1, "e_C_per_m2": {"e15": -0.06, "e24": 0.05, "e31": -0.01, "e32": -0.21, "e33": -0.26}, "d_pC_per_N": {"d15": -4.4, "d24": 5.7, "d31": 4.6, "d32": -3.9, "d33": -3.9}, "elastic_constants_GPa": {"C11": 63.9, "C12": 42.1, "C13": 36.8, "C22": 68.0, "C23": 34.8, "C33": 75.7, "C44": 9.3, "C55": 12.6, "C66": 12.3}}, "ground_state": {"method": "r²SCAN+rVV10", "program": "dft", "energy_above_hull_meV_per_atom": 44, "magnetic_order": "none"}, "notes_on_the_results": {"notes": ["The longitudinal e is largest in size along c, at −0.26 C/m². Of that, −0.83 comes from the electrons with the atoms held, and +0.57 from the atoms' shifts, to which the vibration at 134 cm⁻¹ (55% Te and 39% Ag, by kinetic energy) gives +0.41.", "A plate's most nearly longitudinal thickness vibration has a coupling k² of up to 0.6%, with the plate's normal along c. Along it, the static permittivity with the cell held is 18.3, and the stiffness against stretching is 76 GPa. A shear thickness vibration's k² is up to 0.3%, with the normal along (x, y, z) = (0.81, 0.00, 0.59). Its motion is along (x, y, z) = (−0.62, 0.00, 0.78), with an e of 0.08 C/m² in size and a stiffness at zero field of 16.1 GPa. The static permittivity along that normal is 15.7.", "In a film that its substrate holds in the plane, the transverse coefficient e₃₁,f, which is the charge on its faces for a stretch in the plane, is up to 0.12 C/m² in size, with the film's normal along (x, y, z) = (0.00, 0.87, 0.49). With that normal, e₃₁,f is −0.12 C/m² for a stretch along (x, y, z) = (0.00, −0.49, 0.87), against +0.04 for one across that. Of the −0.12, −0.72 comes from the electrons with the atoms held, and +0.60 from the atoms' shifts. The harvesting figure e₃₁,f²/ε is up to 0.10 GPa, with the normal along (x, y, z) = (0.00, 0.88, 0.47), where the film's relative permittivity is 15.7.", "In size, the largest longitudinal d is 3.9 pC/N, along c. The largest voltage coefficient g of a plate with electrodes on its faces, which is d over the free crystal's permittivity, both along its normal, is 23.8 mV m/N, along c. The largest shear coefficient of any cut is 8.6 pC/N in size, with the field along (x, y, z) = (0.00, 0.41, 0.91), and the shear in the plane normal to the field. The hydrostatic coefficient, which is the polarisation that an equal pressure on all sides gives, is 3.2 pC/N in size. For a field along the polar axis, in whichever sense gives the larger result, the least of the three principal strain coefficients is −3.9 pC/N.", "The electrons' and the atoms' parts largely cancel, so e and the figures that follow from it are rough.", "A run warned that its k-mesh is coarse for the Berry phase, since the states at two neighbouring points overlap by only 0.71. So e and the figures that follow from it may be off, by an amount that we haven't tested.", "The lowest vibration at Γ, at 19 cm⁻¹, is too near zero to tell whether the crystal would distort."]}, "run_times": {"this_property": ["r²SCAN+rVV10 finite-difference Γ-point phonons with their ground state (12 atoms, 120 k-points): 3.8 min on 16 vCPUs (AMD EPYC).", "r²SCAN DFPT permittivity and Born charges with their ground state (12 atoms, 120 k-points, further k-points of its own for the field's response): 3.7 min on 16 vCPUs (AMD EPYC).", "r²SCAN+rVV10 single point with Berry-phase polarisation, 7 runs (12 atoms, 252 k-points): 20 to 33 s each on 16 vCPUs (AMD EPYC), summing to 3.2 min.", "Together these used 2.8 vCPU-hours."]}}